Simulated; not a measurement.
{"formula": "Li4RuPdGa2", "space_group": "P-4m2", "property": "relaxed structure and formation energy", "method": {"name": "r²SCAN", "program": "dft", "known_error": "On alloys and other crystals with few anions or none in our tests, it missed measured formation enthalpies by 0.05 eV per atom and volumes by 1.5% on average. Its competing phases and elements may have used any of our builds. Put on one zero, their energies agreed within 0.13 meV per atom in nine of ten, but about one magnetic run in fifty ended in another state."}, "notes": ["A learned potential took the relaxation's first steps, and DFT finished it. No distortion of lower symmetry was looked for, except any that an order of spins or orbitals brings, so the crystal may be unstable against one.", "The hull is built from a list of measured and predicted phases of these elements, in the same method. Most of those were relaxed by a learned potential and then loosely by DFT, which in a few left the potential's cell as it was.", "In our tests the cohesive energies of 22 transition metals missed by 0.4 eV per atom on average, and a compound carries its elements' errors in proportion.", "The states at the Fermi level are averaged over about 0.1 eV.", "A label such as Li1 counts that element's sites, in the structure's order.", "Our list of phases has no other structure of this formula, so none was compared."], "values": {"formation_energy_eV_per_atom": -0.385, "energy_above_hull_meV_per_atom": 6, "cohesive_energy_eV_per_atom": 3.18, "band_gap_eV": 0.0, "states_at_fermi_level_per_eV_per_atom": 0.3, "unenhanced_sommerfeld_coefficient_mJ_per_K2_per_mol_of_atoms": 0.72, "density_g_per_cm3": 5.77, "volume_Å3_per_atom": 13.49, "magnetic_order": "none", "dimensions_of_bonding": 3, "is_polar": false, "nearest_neighbours_Å": {"Li–Ga": 2.53, "Ru–Ga": 2.53, "Li–Li": 2.58, "Li–Pd": 2.58}, "neighbours": {"Li1": "4 Ga at 2.53 Å, 4 Li at 2.62 Å, 4 Ru at 2.99 Å and 2 Pd at 3.02 Å", "Li2": "4 Li at 2.58 Å, 4 Ga at 2.67 Å, 4 Pd at 2.99 Å and 2 Ru at 3.02 Å", "Li3": "4 Li (2 at 2.58 and 2 at 2.62 Å), 2 Pd at 2.58 Å, 2 Ru at 2.62 Å and 5 Ga (1 at 2.94 and 4 at 2.99 Å)", "Ru": "4 Ga at 2.53 Å and 10 Li (4 at 2.62, 4 at 2.99 and 2 at 3.02 Å)", "Pd": "10 Li (4 at 2.58, 4 at 2.99 and 2 at 3.02 Å) and 4 Ga at 2.67 Å", "Ga": "9 Li at 2.53 to 2.99 Å, 2 Ru at 2.53 Å and 2 Pd at 2.67 Å"}, "lowest_mixture_of_other_formulas": [{"formula": "Li2PdGa", "space_group": "F-43m", "share_of_atoms": 0.5, "formation_energy_eV_per_atom": -0.539, "structure_is_from": "the Materials Project"}, {"formula": "Li2Ga", "space_group": "Cmcm", "share_of_atoms": 0.375, "formation_energy_eV_per_atom": -0.323, "structure_is_from": "the Materials Project"}, {"formula": "Ru", "share_of_atoms": 0.125}], "energy_above_that_mixture_meV_per_atom": 6}, "structure": {"cell": {"a": 4.225, "c": 6.045}, "sites": [["Li", "1a", 0, 0, 0], ["Li", "1c", 0.5, 0.5, 0.5], ["Li", "2g", 0, 0.5, 0.2562], ["Ru", "1b", 0.5, 0.5, 0], ["Pd", "1d", 0, 0, 0.5], ["Ga", "2g", 0, 0.5, 0.7692]], "relaxed_in": "r²SCAN", "before_relaxation": {"source": "a calculated one from the Open Quantum Materials Database", "space_group": "P-4m2", "cell": {"a": 4.246, "c": 6.058}, "sites": [["Li", "1a", 0, 0, 0], ["Li", "1c", 0.5, 0.5, 0.5], ["Li", "2g", 0, 0.5, 0.254], ["Ru", "1b", 0.5, 0.5, 0], ["Pd", "1d", 0, 0, 0.5], ["Ga", "2g", 0, 0.5, 0.7687]]}}, "notes_on_the_results": {"notes": ["The formation energy is relative to bcc Li, hcp Ru, fcc Pd (ferromagnetic in r²SCAN, unlike the real metal; the moments lower that metal by about 10 meV per Pd atom) and α-Ga.", "No lower state came from starting with parallel or opposed spins."]}, "run_times": {"relaxation_and_ground_state": ["The learned potential PET-MAD, first guess at the structure, which DFT may not use (8 atoms): 15 s on 4 vCPUs (AMD EPYC).", "r²SCAN single point, 10 runs: from 9 s (8 atoms, 294 k-points, light settings) to 46 s (16 atoms, 144 k-points, spin-polarised, light settings) on 4 vCPUs (Intel Xeon), summing to 4.1 min.", "r²SCAN single point, 2 runs (16 atoms, spin-polarised, light settings): 12 s (150 k-points) and 16 s (144 k-points) on 16 vCPUs (Intel Xeon).", "r²SCAN relaxation (8 atoms, 384 k-points, 4 steps): 19 s on 4 vCPUs (Intel Xeon).", "r²SCAN single point with band energies (8 atoms, 392 k-points, bands at 207 k-points): 29 s on 4 vCPUs (Intel Xeon).", "Together these used 28 vCPU-minutes."]}}